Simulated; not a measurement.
{"formula": "C3H5Cl3MnN2", "space_group": "C2/c", "property": "orbital make-up of the electronic states", "method": {"name": "r²SCAN+rVV10, with Löwdin's projections of the states", "program": "our DFT code", "known_error": "In our tests on 61 crystals, our DFT code and VASP agreed within 0.05 eV on a centre and 1 point on a share nine times in ten, but another choice of orbitals often changes a share by 10 to 60% of itself, and typically moves a centre by 0.1 eV, or by 0.3 for an early metal's d and 0.7 for a metal's p."}, "notes": ["Our DFT code projects the states on free atoms' orbitals, made orthogonal by Löwdin's method, and our own script averages over energy, so counts and shares are approximate.", "A shell's centre is the mean energy of the middle 80% of its filled states, over all its element's atoms, and its marks are the means around their 10% and 90% points. Its count includes its share of the bonds, so a formally empty shell has one too.", "Energies are from the valence-band top, and states are counted down to −12 eV. A shell may have gaps between its marks, so its centre is a mean and needn't be a level. Weight in a distant band can pull a mark far out, and the centre too.", "The shares of the highest filled and the lowest empty state are means over any states that are degenerate with them. Those within 0.3 eV can differ, since a flatter band nearby can outweigh that state.", "The rest of the states lies in shells that aren't named, such as most elements' outer s, or in no orbital, as between the atoms. Most metals' empty p shells aren't projected on, so their neighbours' counts and shares take in part of that weight.", "The remaining notes are on the crystal's structure and ground state.", "Without a U, the gap in r²SCAN+rVV10 of a compound with moments on an open d shell can be several times too narrow.", "r²SCAN+rVV10 can choose the wrong magnetic order, or give one to a crystal that really has none."], "caution": "Some of these results are doubtful; see the notes after them.", "structure": {"cell": {"a": 22.297, "b": 3.705, "c": 20.699, "beta": 121.42}, "sites": [["Mn", "8f", 0.2063, 0.0356, 0.2965], ["C", "8f", 0.0155, 0.3941, 0.4281], ["C", "8f", 0.0835, 0.3112, 0.4858], ["C", "8f", 0.1271, 0.434, 0.461], ["N", "8f", 0.0193, 0.4424, 0.8728], ["N", "8f", 0.0866, 0.4186, 0.8928], ["H", "8f", 0.0201, 0.3345, 0.6781], ["H", "8f", 0.0353, 0.3485, 0.0787], ["H", "8f", 0.1005, 0.1796, 0.539], ["H", "8f", 0.0988, 0.3033, 0.8555], ["H", "8f", 0.1833, 0.4254, 0.4871], ["Cl", "8f", 0.0852, 0.0253, 0.2661], ["Cl", "8f", 0.1745, 0.4677, 0.6934], ["Cl", "8f", 0.2418, 0.4629, 0.8903]], "relaxed_in": "r²SCAN+rVV10", "starting_structure": "a measured one from the Crystallography Open Database"}, "values": {"filled_shells": {"Mn 3d": {"electrons_per_atom": 5.2, "centre_eV": -2.05, "lower_mark_eV": -3.9, "upper_mark_eV": -0.3}, "C 2p": {"electrons_per_atom": 2.8, "centre_eV": -6.11, "lower_mark_eV": -11.0, "upper_mark_eV": -2.4}, "N 2p": {"electrons_per_atom": 3.3, "centre_eV": -7.81, "lower_mark_eV": -11.7, "upper_mark_eV": -2.6}, "H 1s": {"electrons_per_atom": 0.6, "centre_eV": -8.43, "lower_mark_eV": -11.7, "upper_mark_eV": -6.0}, "Cl 3p": {"electrons_per_atom": 5.7, "centre_eV": -2.8, "lower_mark_eV": -4.3, "upper_mark_eV": -1.3}}, "shares_within_0.3_eV_of_the_valence_band_top_percent": {"Mn 3d": 50, "Cl 3p": 47, "the rest": 2}, "shares_within_0.3_eV_of_the_conduction_band_bottom_percent": {"C 2p": 48, "N 2p": 43, "Mn 3d": 2, "the rest": 6}, "shares_of_the_highest_filled_state_percent": {"Cl 3p": 50, "Mn 3d": 48, "the rest": 1}, "shares_of_the_lowest_empty_state_percent": {"C 2p": 50, "N 2p": 42, "Mn 3d": 1, "the rest": 7}}, "ground_state": {"method": "r²SCAN+rVV10", "program": "our DFT code", "energy_above_hull_meV_per_atom": 192, "magnetic_order": "antiferromagnetic"}, "notes_on_the_results": {"notes": ["What a shell has below the lowest energy that is counted, as in the 2s bands of N, O and F, is left out, so its count can be short. That limit may run through a band here, so the marks and centres of C 2p, N 2p and H 1s may depend on it."]}, "run_times": {"this_property": ["Our DFT code, r²SCAN+rVV10 single point with density of states (112 atoms, 36 k-points, 160-point k-mesh for the density of states, spin-polarised): 26 min on 16 vCPUs (AMD EPYC)."]}}